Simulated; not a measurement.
{"formula": "MnO2", "space_group": "P4_2/mnm", "property": "vacancy", "of": {"defect": "O vacancy", "charge": 0}, "method": {"name": "r²SCAN+U (U = 1.7 eV on Mn) supercell, relaxed in a fixed cell", "program": "dft", "known_error": ""}, "notes": ["It is in an antiferromagnetic supercell of 96 atoms that repeats every 10.5 Å.", "With a U, the energy of elemental O has a shift that is fitted to measured formation enthalpies.", "In the compound the chemical potential of O is at most its element's, and wherever it is lower, the vacancy costs less by as much.", "Only the neutral defect was calculated, though in a crystal with a gap a charged one may cost less.", "The remaining notes are on the crystal's structure and ground state.", "In our tests on oxides, the gap in r²SCAN with a U missed measured ones by 0.5 eV on average, and was about as often too wide as too narrow.", "r²SCAN+U can choose the wrong magnetic order, or give one to a crystal that really has none."], "caution": "Some of these results are doubtful; see the notes after them.", "values": {"formation_energy_with_its_atom_put_in_its_element_eV": 2.72, "element_as": "O₂'s fitted energy", "change_of_net_moment_muB": 0.0}, "structure": {"cell": {"a": 4.387, "c": 2.88}, "sites": [["Mn", "2a", 0, 0, 0], ["O", "4f", 0.3052, 0.3052, 0]], "relaxed_in": "r²SCAN+U (U = 1.7 eV on Mn)", "starting_structure": "a measured one from the Crystallography Open Database"}, "ground_state": {"method": "r²SCAN+U", "program": "dft", "energy_above_hull_meV_per_atom": 0, "magnetic_order": "antiferromagnetic"}, "notes_on_the_results": {"notes": ["Relaxing moves the nearest atoms: 3 Mn by 0.08 Å outwards on average.", "The crystal's gap in r²SCAN+U is 0.72 eV, and the vacancy leaves no level deep in it, and no free electrons or holes. Its empty levels lie down to about 0.1 eV under the conduction band, and its filled levels lie in the valence band or near it, so any electrons that it frees lie that low, which doesn't rule out a deep donor.", "Taken as a simple anion's, the vacancy frees two electrons. A U can hold them on single atoms, so relaxations were started with them on chosen atoms, and with none chosen. In the lowest, they go mainly to 3 Mn at 1.9 Å from the empty site. The moment within those atoms' spheres is 2.8 to 3.1 μB, against 2.5 in the crystal. Of the three starts, one ended in that state. The start on 2 Mn at 1.9 Å ended with them on 2 Mn at 1.9 Å, at about the same energy, and with a net moment of 2.0 μB in the cell against the lowest's 0.0. The start on 1 Mn at 1.9 Å and 1 Mn at 3.4 Å ended with them on 2 Mn at 1.9 Å, at about the same energy, and with a net moment of 2.0 μB in the cell against the lowest's 0.0. Other placements may be lower.", "A learned potential (PET-OMat) gave DFT its first guess. It finds the crystal itself ready to distort, which may be its own error, so it didn't look for other minima, and one may be lower."]}, "run_times": {"this_property": ["The learned potential PET-OMat, relaxations of a supercell with a vacancy (95 atoms, 1 defect position): 49 s on 16 vCPUs (AMD EPYC).", "r²SCAN+U relaxation in a fixed cell, 4 runs (16 k-points, spin-polarised): from 66 s (96 atoms, 5 steps) to 8.3 min (95 atoms, 6 steps) on 16 vCPUs, summing to 15 min.", "r²SCAN+U single point, 2 runs (6 atoms, spin-polarised): 7 s (256 k-points) and 12 s (720 k-points) on 4 vCPUs (Intel Xeon).", "r²SCAN+U single point (95 atoms, 45 k-points, spin-polarised): 3.5 min on 16 vCPUs (Intel Xeon).", "Together these used 5.2 vCPU-hours.", "Its runs, timed or not, include those on the perfect crystal, but not any shared ones behind its element's energy."]}}